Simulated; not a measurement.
{"material": "amorphous Ge₀.₆B₀.₄O₁.₈ on GaN", "family": "amorphous insulators on GaN and silicon carbide", "design": {"channel": "GaN", "host": "Ge", "guest": "B", "share": 0.4, "nitrogen": 0}, "what": "band alignment of amorphous Ge₀.₆B₀.₄O₁.₈ on GaN(0001)", "method": "The line-up is the mean of 10 stacks in r²SCAN, and the insulator's edges are the median of 6 vibrating cells in dielectric-dependent PBE0. All were quenched with the learned potential PET-MAD. The channel's edges are HSE06's, with spin–orbit coupling. The code is our DFT code, but for the channel's lattice and spin–orbit shift and the permittivity, which are VASP's. The interfaces are abrupt, with no interlayer. A stack has a gap if r²SCAN gives it over 0.3 eV at its one k-point. The others are averaged in, and the barriers are unsound if they are the majority. The optical permittivity is from r²SCAN in VASP.", "check_against_measurements": {"summary": "Barriers for holes were compared with 18 photoemission values from three groups, mostly of simple oxides on GaN. A change of insulator within one group's values was 0.63 eV off, against 1.03 eV for predicting no change, but among the metal oxides alone it was hardly better than predicting no change. Barriers for electrons failed the same check (1.6 eV off, no better than no change), and oxynitrides, the interface's own dipole and the other properties are unchecked.", "properties": {"barrier for holes": {"bar": "missed, with an error in a change of 0.63 eV, where 0.5 was allowed and predicting no change gives 1.03", "least_change_taken_as_resolved": "0.65 eV"}}, "failed": {"barrier for electrons": "an error in a change of 1.63 eV, against a bar of 0.50 and 1.60 for predicting no change"}}, "known_limit": "Against 12 measured cases on GaN and SiC, ten of this method's conduction edges were within about 0.8 eV, as often high as low. MgO's was about 3 eV too low, and that of an oxide of Al and Ti 1.5 eV too high. So a change in the barrier for electrons between insulators was no better than predicting none.", "caveats": ["By our own rule, a cell is partly crystallised if its cations' strongest Bragg peak is over half a perfect crystal's. Glassy ones have 0.15 to 0.4 of it, and some lie between.", "The hybrid's gaps of these glasses can miss those of real films by about 2 eV either way. Silica's is 9.9 eV against a measured 8.9 (Afanas'ev and Stesmans, 2000), and MgO's barriers on GaN are 2.3 eV for holes and 0.1 for electrons, against a measured 1.2 and 2.8 (Supardan and colleagues, 2019)."], "percent_of_stacks_with_a_gap": 90.0, "channel_gap_ev": 3.154, "values": {"electron_barrier_ev": 1.71, "hole_barrier_ev": 2.983, "insulator_gap_ev": 7.848, "density_g_cm3": 2.904, "optical_permittivity": 2.317}, "standard_errors_of_sampling": {"electron_barrier_ev": 0.14, "hole_barrier_ev": 0.125, "insulator_gap_ev": 0.124, "density_g_cm3": 0.061, "optical_permittivity": 0.03}, "partly_crystallised_but_counted_with_the_rest": {"stacks": "0 of 10", "cells_of_the_glass": "0 of 6"}, "definitions": "The barrier for holes is the channel's valence edge less the insulator's, and that for electrons is the insulator's conduction edge less the channel's. By our own rule, the glass's valence edge passes over one filled level for every 20 anions, which in oxides usually puts it 0.2 to 0.7 eV under the highest, and with nitrogen can put it further. Its conduction edge passes over up to as many empty levels that are spread over fewer than ten atoms.", "run_times": ["r²SCAN and HSE06 on the channel's crystal in our DFT code (4 atoms): 11 s on 16 vCPUs (Intel Xeon).", "melt, quench and vibrations of the glass with PET-MAD, 6 runs (126 atoms): 2,141 to 2,274 s each on 4 vCPUs (AMD EPYC).", "r²SCAN relaxation of the glass in our DFT code, 6 runs (126 atoms): 242 to 1,157 s each on 16 vCPUs (AMD EPYC, Intel Xeon).", "levels of the glass in our DFT code, once with HSE06 and twice with dielectric-dependent PBE0, 6 runs (126 atoms): 483 to 1,275 s each on 16 vCPUs (AMD EPYC, Intel Xeon).", "melt and quench of the insulator on the channel with PET-MAD, 10 runs (303 atoms): 736 to 1,977 s each on 16 vCPUs (AMD EPYC, Intel Xeon).", "r²SCAN relaxation of the stack in our DFT code, 10 runs (393 atoms): 445 to 1,421 s each on 16 vCPUs (AMD EPYC, Intel Xeon)."]}